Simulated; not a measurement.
{"formula": "VNiPt3", "space_group": "C2/c", "property": "Bader charges", "method": {"name": "r²SCAN, with Bader's analysis of the density", "program": "our DFT code", "known_error": "In our tests on over 100 crystals, our DFT code's and VASP's mean charges of an element differed by 0.01 e in the median, and by about 0.3 e at most, in perchlorates, where our DFT code's match a calculation with all the electrons."}, "notes": ["Sites are numbered by element in the order of the structure's list, and are given only where an element's atoms differ by 0.05 e or more.", "A Bader charge is not an oxidation state: in a salt it's usually smaller, and in an alloy it also counts how the atoms share the space.", "Our own script averages the atoms' charges, and gives any maximum of the density on a bond between two like atoms of a non-metal or metalloid to those atoms.", "Electrons between the atoms, as in an electride, count as an atom's unless the density has a maximum there.", "The values leave out spin–orbit coupling.", "The remaining notes are on the crystal's structure and ground state.", "r²SCAN can give a metal moments that are too large, or that the real one lacks, and can choose the wrong order."], "structure": {"cell": {"a": 4.624, "b": 13.81, "c": 4.601, "beta": 108.03}, "sites": [["V", "4e", 0, 0.1494, 0.25], ["Ni", "4e", 0, 0.3487, 0.25], ["Pt", "4e", 0, 0.5559, 0.25], ["Pt", "4e", 0, 0.749, 0.25], ["Pt", "4e", 0, 0.9437, 0.25]], "relaxed_in": "r²SCAN", "starting_structure": "a calculated one from the Alexandria database"}, "values": {"mean_charges_e": {"V": 1.39, "Ni": 0.25, "Pt": -0.55}, "charges_of_unlike_sites_e": {"Pt1": -0.42, "Pt2": -0.71, "Pt3": -0.51}, "mean_basin_volumes_Å3": {"V": 9.0, "Ni": 10.6, "Pt": 16.8}}, "ground_state": {"method": "r²SCAN", "program": "our DFT code", "energy_above_hull_meV_per_atom": 47, "magnetic_order": "antiferromagnetic"}, "run_times": {"this_property": ["Our DFT code, r²SCAN single point with Bader charges (20 atoms, 378 k-points, spin-polarised): 4.5 min on 16 vCPUs (AMD EPYC)."]}}